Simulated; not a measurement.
{"formula": "Fr2Cu2Cl5", "space_group": "Imma", "property": "plasma frequency and Fermi velocity", "method": {"name": "r²SCAN+rVV10", "program": "The DFT code and BoltzTraP2 26.3.1", "known_error": "In our tests on 28 metals, its plasma frequencies missed the measured ones by 13% in the median and were mostly too high, most of all in the magnets Fe and FeSn, at 1.7 and 2.6 times the measured."}, "notes": ["BoltzTraP2 interpolated the bands from 1331 irreducible k-points. The sums over the Fermi surface are at 300 K, without spin–orbit coupling. The plasma frequency is Drude's, unscreened. All electrons are taken to have one mean free path λ, which isn't calculated. Correlations that make electrons heavier are left out.", "These are the figures of the magnetic order that is given, and can change much with that order.", "The remaining notes are on the crystal's structure and ground state.", "Nearly all the compounds of Fr from which the hull is built are copies of like elements' compounds, so a missing competing phase is likelier than usual.", "r²SCAN binds monovalent Cu in halides too weakly against divalent Cu and the metal, by 0.3 to 0.5 eV for each Cu atom in our tests against measurement. So it makes the real CuCl, CuBr and CuI unstable, and halides with less Cu too stable.", "Without a U, r²SCAN+rVV10 can turn an insulating oxide or halide with moments into a metal.", "r²SCAN+rVV10 can give a metal moments that are too large, or that the real one lacks, and can choose the wrong order."], "caution": "Some of these results are doubtful; see the notes after them.", "values": {"plasma_frequency_eV": 1.38, "rms_fermi_velocity_1e5_m_per_s": 2.89, "resistivity_times_mean_free_path_1e-16_ohm_m2": 95.4, "lowest_plasma_frequency_eV": 0.1, "highest_plasma_frequency_eV": 1.7, "resistivity_times_mean_free_path_along_best_axis_1e-16_ohm_m2": 51.8, "resistivity_times_mean_free_path_along_worst_axis_1e-16_ohm_m2": null, "spin_polarisation_of_current_percent": -5}, "structure": {"cell": {"a": 6.976, "b": 21.104, "c": 6.934}, "sites": [["Fr", "8h", 0, 0.1218, 0.4701], ["Cu", "4a", 0, 0, 0], ["Cu", "4e", 0, 0.25, 0.0272], ["Cl", "4c", 0.25, 0.25, 0.25], ["Cl", "8g", 0.25, 0.503, 0.25], ["Cl", "8h", 0, 0.1485, 0.9523]], "relaxed_in": "r²SCAN+rVV10", "starting_structure": "a guess, made by putting other elements into another crystal's structure, with its cell estimated from like compounds, by learned potentials and a fit to DFT's volumes"}, "ground_state": {"method": "r²SCAN+rVV10", "program": "dft", "energy_above_hull_meV_per_atom": 37, "magnetic_order": "ferromagnetic", "kind_of_order_is_decided_in_this_method": false}, "notes_on_the_results": {"notes": ["The plasma frequency is 1.70 eV along a, 1.68 along c and 0.10 along b, with a root mean square of 1.38.", "The resistivity times λ is 51.8 × 10⁻¹⁶ Ω m² along a, 83.5 along c and 6900 along b, with a harmonic mean of 95.4. A product of over 999 isn't given as a value, since it is only rough, and the k-mesh's noise can make it far too low.", "The mean plasma frequency is 0.95 eV for the majority spin and 1.00 eV for the minority spin, which add in squares. In these sums the two spins have 0.04 and 0.21 states per eV and atom, with root-mean-square velocities of 5.07 and 2.28 × 10⁵ m/s. With one relaxation time, the current's spin polarisation is 5%, in favour of the minority spin.", "A plasma frequency under 0.2 eV may be mostly the k-mesh's noise.", "The remaining notes are on the crystal's structure and ground state.", "The magnetic order is undecided, since the lowest states are too close to rank with confidence."]}, "run_times": {"this_property": ["r²SCAN+rVV10 single point with band energies, 13 runs (18 atoms, 256 k-points, spin-polarised): from 3.0 min (bands at 73 k-points) to 17 min (bands at 320 k-points) on 16 vCPUs (Intel Xeon), summing to 2.2 h.", "BoltzTraP2, band interpolation and Boltzmann transport, 5 runs (18 atoms): from 2 s (4 bands, 32 irreducible k-points) to 15 s (6 bands, 1,331 irreducible k-points) on 4 vCPUs (AMD EPYC), summing to 25 s.", "Together these used 36 vCPU-hours."]}}